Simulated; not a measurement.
{"formula": "RhSF", "space_group": "P2_1/c", "property": "Bader charges", "method": {"name": "r²SCAN, with Bader's analysis of the density", "program": "our DFT code", "known_error": "In our tests on over 100 crystals, our DFT code's and VASP's mean charges of an element differed by 0.01 e in the median, and by about 0.3 e at most, in perchlorates, where our DFT code's match a calculation with all the electrons."}, "notes": ["A Bader charge is not an oxidation state: in a salt it's usually smaller, and in an alloy it also counts how the atoms share the space.", "Our own script averages the atoms' charges, and gives any maximum of the density on a bond between two like atoms of a non-metal or metalloid to those atoms."], "caution": "The crystal's structure or ground state is in some doubt; see the notes after the results.", "structure": {"cell": {"a": 6.02, "b": 5.179, "c": 5.937, "beta": 110.51}, "sites": [["Rh", "4e", 0.243, 0.0075, 0.2587], ["S", "4e", 0.1416, 0.1117, 0.8667], ["F", "4e", 0.3975, 0.6655, 0.1144]], "relaxed_in": "r²SCAN", "starting_structure": "a calculated one from the Alexandria database"}, "values": {"mean_charges_e": {"Rh": 0.86, "S": -0.16, "F": -0.7}, "mean_basin_volumes_Å3": {"Rh": 14.1, "S": 17.7, "F": 11.5}}, "ground_state": {"method": "r²SCAN", "program": "our DFT code", "energy_above_hull_meV_per_atom": 90, "magnetic_order": "none"}, "notes_on_the_results": {"notes": ["The remaining notes are on the crystal's structure and ground state.", "The crystal lies 90 meV per atom above another structure of this formula, one built by analogy with a form of RhSeF, in space group P3m1.", "In our tests on compounds of Rh, Ir, Pd, Pt or Au with oxygen or a halogen, so narrow a gap in r²SCAN was typically 45 to 65% narrower than HSE06's, which may itself be too wide."]}, "run_times": {"this_property": ["Our DFT code, r²SCAN single point with Bader charges (12 atoms, 240 k-points): 25 s on 4 vCPUs (AMD EPYC)."]}}